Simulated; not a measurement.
{"formula": "UGe3", "space_group": "Pm-3m", "property": "vacancy", "of": {"defect": "Ge vacancy", "charge": 0}, "method": {"name": "r²SCAN supercell, relaxed in a fixed cell", "program": "dft", "known_error": "In 25 pure metals the vacancy's energy was 0.3 eV from the measured one on average and up to 1.1 eV off; no alloy or metallic compound was checked, and of magnetic compounds only two oxides, whose O vacancies were 0.3 and 0.9 eV too high."}, "notes": ["It is in an antiferromagnetic supercell of 48 atoms that repeats every 9.5 Å.", "In the compound the chemical potential of Ge is at most its element's, and wherever it is lower, the vacancy costs less by as much.", "The values leave out spin–orbit coupling.", "The remaining notes are on the crystal's structure and ground state.", "A partly filled 5f shell has several states in r²SCAN, and a calculation can end in one that is up to 0.1 eV per atom above the lowest, with another gap and another ranking of the magnetic orders. In our tests, r²SCAN's volumes for metals with moments on uranium ran from 4% too small to 7% too large.", "DFT can miss strong correlation in the 5f bands of uranium, so the real states at the Fermi level may be quite different.", "r²SCAN can give a metal moments that are too large, or that the real one lacks, and can choose the wrong order."], "caution": "Some of these results are doubtful; see the notes after them.", "values": {"formation_energy_with_its_atom_put_in_its_element_eV": 0.62, "the_same_with_no_atom_moved_eV": 0.78, "element_as": "Ge (space group Fd-3m)", "change_of_net_moment_muB": 0.8}, "structure": {"cell": {"a": 4.234}, "sites": [["U", "1a", 0, 0, 0], ["Ge", "3c", 0, 0.5, 0.5]], "relaxed_in": "r²SCAN", "starting_structure": "a measured one from the Crystallography Open Database"}, "ground_state": {"method": "r²SCAN", "program": "dft", "energy_above_hull_meV_per_atom": 0, "magnetic_order": "antiferromagnetic"}, "notes_on_the_results": {"notes": ["A magnetic order or a slight distortion makes its Ge atoms unlike, and this is the cheapest that was calculated.", "Relaxing moves the nearest atoms: 8 Ge by 0.09 Å inwards; 4 U by 0.03 Å outwards.", "A learned potential (PET-OMat) gave DFT its first guesses, and found no other low minimum by pushing the atoms around this vacancy. Also relaxed: another Ge, 0.05 eV higher (its largest move is Ge's 0.10 Å).", "The supercell may have ended in another state of the 5f electrons than the perfect crystal, which would shift this energy.", "The remaining notes are on the crystal's structure and ground state.", "The ground state's moments on uranium are the spins alone, without the orbital moments that spin–orbit coupling brings. The real moments on uranium, and their order, may be quite different, and in many such metals they vanish.", "In its magnetic order, a distortion strains the crystal by up to 0.3%, which is averaged out in the structure that is given."]}, "run_times": {"this_property": ["The learned potential PET-OMat, relaxations of a supercell with a vacancy (47 atoms, 2 defect positions): 34 s on 16 vCPUs (AMD EPYC).", "r²SCAN relaxation in a fixed cell, 3 runs (3×3×3 k-mesh, spin-polarised): from 1.9 min (48 atoms, 3 steps) to 6.2 min (47 atoms, 4 steps) on 16 vCPUs (Intel Xeon), summing to 10 min.", "r²SCAN single point, 4 runs (spin-polarised): from 27 s (8 atoms, 162 k-points) to 15 min (47 atoms, 3×3×3 k-mesh) on 4 vCPUs, summing to 25 min.", "r²SCAN single point, 2 runs (47 atoms, 160 k-points, spin-polarised): 11 min each on 16 vCPUs (Intel Xeon).", "Together these used 10 vCPU-hours.", "Its runs, timed or not, include those on the perfect crystal, but not any shared ones behind its element's energy."]}}